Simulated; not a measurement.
{"formula": "Al7BN8", "space_group": "Cm", "property": "a dopant's or impurity's charge states, levels and formation energy", "of": {"defect": "As on B's site"}, "series": ["Guests on B's site in Al7BN8 (Cm)", "As on B's site in different crystals"], "results": {"r²SCAN": {"method": {"name": "r²SCAN supercell at one k-point, searched from several starting structures in PBEsol, corrected for its size, and set against HSE06's band edges, with the energies of the states that are stable or nearly so from a larger supercell of 240 atoms", "program": "VASP 6.6.1 for the supercells and the alignment of the band edges, and our DFT code for the host's permittivities, gap in HSE06 and competing phases, with our own scripts for the search, the relaxations and the size correction", "known_error": "As it's run here, against 16 measured levels of s and p elements on a site (12 in Si or Ge), this method was 0.09 eV off on average, or 7% of the gap (34% at worst), where guessing mid-gap is 31% off. That passed our mark. It gave no value for 2 more. The tests of the method as it's run here weren't blind: the calculation, and our rules for which values count, were refined after results on those cases had been seen, though nothing was fitted to them. Formation energies were checked only for 8 interstitial 3d metals in Si, and were 0.43 eV (16%) from measured ones on average, and mostly too low.", "formation_energies": "They are VASP's, all lowered by 0.04 eV, which is our DFT code's difference from it on single points at a charge of +2, each with its own elements. That is because VASP's PAW files here are lighter. At a charge of −4 the shifted energy still lies about 0.13 eV above our DFT code's."}, "values": {"host_band_gap_in_HSE06_eV": 5.08, "stable_charges": [2, 0, -2, -4], "further_charges_may_be_stable": true, "transition_levels": [{"charges": "+2/0", "above_valence_band_eV": 2.67, "below_conduction_band_eV": 2.42}, {"charges": "0/-2", "above_valence_band_eV": 3.97, "below_conduction_band_eV": 1.11}, {"charges": "-2/-4", "above_valence_band_eV": 4.6, "below_conduction_band_eV": 0.49}], "formation_energy_with_fermi_level_at_valence_band_top_eV": {"+2": -3.87, "+1": -0.97, "0": 1.46, "-1": 5.53, "-2": 9.4, "-3": 14.19, "-4": 18.6}, "formation_energy_with_fermi_level_in_mid_gap_eV": 1.21, "growth_for_these_energies": {"favours_the_defect": "most", "chemical_potentials_from_elements_at_0_K_eV": {"As": 0.0, "B": -1.72}, "in_equilibrium_with": ["the phases into which the crystal would decompose, in its place", "elemental As", "N₂ gas at 1000 K and 1 bar", "solid BN from the Materials Project"]}, "capture_of_a_carrier": {"charge_before": 1, "captures": "electron", "zero_phonon_line_eV": 2.65, "relaxation_energy_eV": 1.32, "mean_phonon_energy_meV": null, "huang_rhys_factor": null, "classical_barrier_to_nonradiative_capture_eV": null, "emission_peak_if_radiative_eV": 1.33, "emission_width_at_300_K_eV": null}}, "bader_charges": {"method": "Bader's partition of r²SCAN's density in our DFT code, on VASP's structures and spins, in units of e. They are usually much smaller than formal charges.", "by_the_cell's_charge": {"+2": {"guest": 2.27, "atom_that_it_replaces": 2.16, "nearest_neighbours": [{"element": "N", "count": 4, "mean_charge": -2.07, "in_the_perfect_crystal": -2.41}]}, "0": {"guest": 1.34, "atom_that_it_replaces": 2.16, "nearest_neighbours": [{"element": "N", "count": 3, "mean_charge": -2.16, "in_the_perfect_crystal": -2.41}]}, "−2": {"guest": 0.21, "atom_that_it_replaces": 2.16, "nearest_neighbours": [{"element": "N", "count": 2, "mean_charge": -2.2, "in_the_perfect_crystal": -2.41}]}, "−4": {"guest": -0.82, "atom_that_it_replaces": 2.16, "nearest_neighbours": [{"element": "N", "count": 1, "mean_charge": -2.26, "in_the_perfect_crystal": -2.43}]}}}, "second_code": {"method": "Our DFT code repeated the stable states in r²SCAN as single points on VASP's structures and spins, with its own PAW files and its own energies of the elements. It then searched each for a lower electronic state, with the spin free and the atoms held. The structures, the band edges, any change in a larger supercell and any hydrogen-like estimate are taken from the first calculation, so those aren't checked.", "levels_above_valence_band": {"(+2/0)": {"VASP_eV": 2.67, "dft_eV": 2.67, "difference_as_percent_of_the_gap": 0.1}, "(0/−2)": {"VASP_eV": 3.97, "dft_eV": 3.95, "difference_as_percent_of_the_gap": -0.5}, "(−2/−4)": {"VASP_eV": 4.6, "dft_eV": 4.55, "difference_as_percent_of_the_gap": -0.8}}, "formation_energy_from_the_elements_in_mid_gap": {"VASP_eV": 2.97, "dft_eV": 2.93, "difference_as_percent": -1.4}, "search_by_charge": {"+2": "It found no state more than 0.05 eV lower.", "0": "It found no state more than 0.05 eV lower.", "−2": "It found no state more than 0.05 eV lower.", "−4": "It found no state more than 0.05 eV lower."}}, "g0w0": {"method": "Our DFT code ran G₀W₀ from r²SCAN, without spin–orbit coupling, on the host's own cell, with a k-mesh of 3×3×3, and on the defect's closed shells, with the supercell's 96 sites and one k-point. A closed shell's quasiparticle gives the level with the atoms held, and our own code corrects that for the cell's size, taking its charge as a point. VASP's energy of the relaxation that follows is added where an electron leaves, and subtracted where one arrives. A level that takes several electrons at once is the mean of its steps. These levels weren't converged in the cell's size or checked against measurements, and a d or f level can depend strongly on the functional from which G₀W₀ starts.", "host's_gap_eV": 5.84, "levels": {"(+2/0)": {"r²SCAN's_level_as_percent_of_HSE06's_gap": 52, "G₀W₀'s_level_above_its_valence_band_eV": 2.94, "as_percent_of_its_gap": 50, "steps": [{"from_charge": 2, "to_charge": 1, "G₀W₀'s_level_with_the_atoms_held_eV": 4.61, "r²SCAN's_relaxation_energy_eV": 1.28}, {"from_charge": 0, "to_charge": 1, "G₀W₀'s_level_with_the_atoms_held_eV": 1.22, "r²SCAN's_relaxation_energy_eV": 1.28, "change_in_a_larger_supercell_eV": 0.04}]}, "(0/−2)": {"r²SCAN's_level_as_percent_of_HSE06's_gap": 78, "G₀W₀'s_level_above_its_valence_band_eV": 4.3, "as_percent_of_its_gap": 74, "steps": [{"from_charge": 0, "to_charge": -1, "G₀W₀'s_level_with_the_atoms_held_eV": 6.04, "r²SCAN's_relaxation_energy_eV": 1.41, "change_in_a_larger_supercell_eV": -0.12}, {"from_charge": -2, "to_charge": -1, "G₀W₀'s_level_with_the_atoms_held_eV": 3.15, "r²SCAN's_relaxation_energy_eV": 0.98, "change_in_a_larger_supercell_eV": -0.04}]}, "(−2/−4)": {"r²SCAN's_level_as_percent_of_HSE06's_gap": 90, "G₀W₀'s_level_above_its_valence_band_eV": 4.99, "as_percent_of_its_gap": 85, "steps": [{"from_charge": -2, "to_charge": -3, "G₀W₀'s_level_with_the_atoms_held_eV": 6.97, "r²SCAN's_relaxation_energy_eV": 1.46, "change_in_a_larger_supercell_eV": -0.26}, {"from_charge": -4, "to_charge": -3, "G₀W₀'s_level_with_the_atoms_held_eV": 4.1, "r²SCAN's_relaxation_energy_eV": 0.8, "change_in_a_larger_supercell_eV": -0.17}]}}}}, "HSE06": {"method": {"name": "HSE06 supercell at one k-point, with the atoms relaxed from where r²SCAN left them after a search in PBEsol, and corrected for its size, with r²SCAN's changes of energy in a larger supercell of 240 atoms", "program": "Our DFT code, after the semilocal runs in VASP 6.6.1, with our own scripts for the search, the relaxations and the size correction", "known_error": "As it's run here, against 18 measured levels of s and p elements on a site (13 in Si or Ge), this method was 0.08 eV off on average, or 9% of the gap (36% at worst), and mostly too high, where guessing mid-gap is 32% off. That passed our mark. The tests of the method as it's run here weren't blind: the calculation, and our rules for which values count, were refined after results on those cases had been seen, though nothing was fitted to them."}, "values": {"host_band_gap_eV": 5.04, "stable_charges": [2, 0, -2, -4], "transition_levels": [{"charges": "+2/0", "above_valence_band_eV": 2.6, "below_conduction_band_eV": 2.44}, {"charges": "0/-2", "above_valence_band_eV": 3.85, "below_conduction_band_eV": 1.2}, {"charges": "-2/-4", "above_valence_band_eV": 4.4, "below_conduction_band_eV": 0.65}]}}, "DD-RSH-CAM": {"method": {"name": "DD-RSH-CAM supercell at one k-point, with the atoms relaxed from where r²SCAN left them after a search in PBEsol, and corrected for its size, with r²SCAN's changes of energy in a larger supercell of 240 atoms", "program": "Our DFT code, after the semilocal runs in VASP 6.6.1, with our own scripts for the search, the relaxations and the size correction", "known_error": "As it's run here, against 16 measured levels of s and p elements on a site (13 in Si or Ge), this method was 0.10 eV off on average, or 10% of the gap (42% at worst), and mostly too high, where guessing mid-gap is 31% off. That passed our mark. It gave no value for 2 more. The tests of the method as it's run here weren't blind: the calculation, and our rules for which values count, were refined after results on those cases had been seen, though nothing was fitted to them."}, "values": {"host_band_gap_eV": 5.89, "stable_charges": [2, 0, -2, -4], "transition_levels": [{"charges": "+2/0", "above_valence_band_eV": 3.25, "below_conduction_band_eV": 2.64}, {"charges": "0/-2", "above_valence_band_eV": 4.43, "below_conduction_band_eV": 1.46}, {"charges": "-2/-4", "above_valence_band_eV": 4.99, "below_conduction_band_eV": 0.9}]}}}, "agreement": "The functionals r²SCAN, HSE06 and DD-RSH-CAM agree that this defect can turn positive (a donor level) or negative (an acceptor level), and that it is stable at a charge of +2, 0, −2 and −4. A level counts here however deep it is, and needn't dope the crystal. Further charges may be stable in r²SCAN. Of the levels that can be compared, (−2/−4) differs most: r²SCAN, HSE06 and DD-RSH-CAM put it 91%, 87% and 85% of the way up their gaps, and differ by 6% of the gap. These results aren't independent: the hybrids start from r²SCAN's structures and spins, or from each other's, and try no other charge, and r²SCAN takes HSE06's band edges.", "formation_energy_from_the_elements_in_mid_gap": {"about": "The guest comes from its element at 0 K, and any atom that it replaces returns to its own, so no compound limits their chemical potentials. The Fermi level is in the middle of HSE06's gap, and each method has its own lowest charge there. The elements have r²SCAN's structures and magnetic orders in each method, but for weak moments and moves worth under 0.05 eV, and any change that r²SCAN found in a larger supercell is added in each. Unless it's noted otherwise, the r²SCAN and rev-vdW-DF2 values are VASP's, shifted by our DFT code's difference from it on single points in r²SCAN. The HSE06 value comes from the same code and supercells as its levels, with no dispersion forces. The rev-vdW-DF2 value comes from single points in VASP on r²SCAN's structures and spins, at each charge within 0.5 eV of the lowest in r²SCAN. HSE06's and rev-vdW-DF2's formation energies haven't been checked against measurements. The charge in mid-gap is +2 in r²SCAN, +2 in HSE06, 0 in rev-vdW-DF2.", "r²SCAN": {"program": "VASP, shifted towards our DFT code", "charge": 2, "energy_eV": 2.93}, "HSE06": {"program": "our DFT code", "charge": 2, "energy_eV": 2.88, "by_charge_with_fermi_level_at_valence_band_top_eV": {"+2": -2.17, "0": 3.04, "−2": 10.73, "−4": 19.53}}, "rev-vdW-DF2": {"program": "VASP, shifted towards our DFT code", "charge": 0, "energy_eV": 3.11}, "agreement": {"on_the_sign": "they agree", "spread_eV": 0.23, "spread_as_percent_of_the_mean_size": 8}}, "explaining_quantities": {"about": "These are for the first supercell, and the charges that came out stable, except those whose energy is only an estimate. Each functional relaxes from the last one's structure, and stops once it's predicted to gain under 8 meV more (16 in r²SCAN, after its first step), so distances may be a few hundredths of an Å off its own minimum, or still the last one's. One k-point can split bonds that should be equal, by as much as 6% for a soft centre in a narrow gap, and so a splitting of that size doesn't show a real distortion. A guest's move off its site may be false too. Orbitals are Kohn–Sham ones at the supercell's one k-point, which misses the band edges, and count from that functional's own valence-band top with no correction for the cell's charge, so they aren't transition levels. The nearest atoms needn't all be bonded.", "host_band_edges_on_r²SCAN's_structure_with_the_mean_potentials_aligned": {"r²SCAN": {"valence_band_top_eV": 0.0, "conduction_band_bottom_eV": 4.35}, "HSE06": {"valence_band_top_eV": -0.65, "conduction_band_bottom_eV": 4.43}}, "host_static_permittivity_in_r²SCAN_principal_values": [8.9, 9.5, 9.6], "r²SCAN": {"moments_and_shares": "within VASP's atomic spheres", "nearest_atoms_of_the_replaced_atom_Å": {"N": [1.63, 1.68, 1.71, 1.71]}, "by_charge": {"+2": {"nearest_atoms_Å": {"N": [1.82, 1.82, 1.83, 1.83]}, "guest_off_its_site_Å": 0.05, "largest_move_of_a_host_atom_Å": 0.14, "the_cell's_moment_μB": 0, "highest_filled_orbital": {"eV": -0.25, "percent_on_the_guest": 0}, "lowest_empty_orbital": {"eV": 3.64, "percent_on_the_guest": 30}}, "0": {"nearest_atoms_Å": {"N": [1.91, 1.93, 1.94, 2.84]}, "guest_off_its_site_Å": 0.07, "largest_move_of_a_host_atom_Å": 1.19, "the_cell's_moment_μB": 0, "highest_filled_orbital": {"eV": 1.07, "percent_on_the_guest": 22}, "lowest_empty_orbital": {"eV": 4.49, "percent_on_the_guest": 38}}, "-2": {"nearest_atoms_Å": {"N": [1.97, 2.0, 2.71], "Al": [2.69]}, "guest_off_its_site_Å": 0.4, "largest_move_of_a_host_atom_Å": 1.16, "the_cell's_moment_μB": 0, "highest_filled_orbital": {"eV": 2.25, "percent_on_the_guest": 49}, "lowest_empty_orbital": {"eV": 4.72, "percent_on_the_guest": 38}}, "-4": {"nearest_atoms_Å": {"N": [1.98], "Al": [2.85, 2.89, 2.9]}, "guest_off_its_site_Å": 0.21, "largest_move_of_a_host_atom_Å": 1.33, "the_cell's_moment_μB": 0, "highest_filled_orbital": {"eV": 2.35, "percent_on_the_guest": 49}, "lowest_empty_orbital": {"eV": 5.0, "percent_on_the_guest": 23}}}}, "HSE06": {"moments_and_shares": "Hirshfeld's and Voronoi's, in our DFT code", "nearest_atoms_of_the_replaced_atom_Å": {"N": [1.63, 1.68, 1.71, 1.71]}, "by_charge": {"+2": {"nearest_atoms_Å": {"N": [1.82, 1.82, 1.83, 1.83]}, "guest_off_its_site_Å": 0.05, "largest_move_of_a_host_atom_Å": 0.14, "the_cell's_moment_μB": 0, "highest_filled_orbital": {"eV": -0.27, "percent_on_the_guest": 0}, "lowest_empty_orbital": {"eV": 4.58, "percent_on_the_guest": 18}}, "0": {"nearest_atoms_Å": {"N": [1.9, 1.92, 1.93, 2.89]}, "guest_off_its_site_Å": 0.06, "largest_move_of_a_host_atom_Å": 1.22, "the_cell's_moment_μB": 0, "highest_filled_orbital": {"eV": 1.12, "percent_on_the_guest": 20}, "lowest_empty_orbital": {"eV": 5.28, "percent_on_the_guest": 22}}, "-2": {"nearest_atoms_Å": {"N": [1.97, 2.0, 2.73], "Al": [2.69]}, "guest_off_its_site_Å": 0.41, "largest_move_of_a_host_atom_Å": 1.18, "the_cell's_moment_μB": 0, "highest_filled_orbital": {"eV": 2.35, "percent_on_the_guest": 44}, "lowest_empty_orbital": {"eV": 5.49, "percent_on_the_guest": 26}}, "-4": {"nearest_atoms_Å": {"N": [1.97], "Al": [2.86, 2.89, 2.9]}, "guest_off_its_site_Å": 0.21, "largest_move_of_a_host_atom_Å": 1.33, "the_cell's_moment_μB": 0, "highest_filled_orbital": {"eV": 2.49, "percent_on_the_guest": 45}, "lowest_empty_orbital": {"eV": 5.71, "percent_on_the_guest": 18}}}}, "DD-RSH-CAM": {"moments_and_shares": "Hirshfeld's and Voronoi's, in our DFT code", "nearest_atoms_of_the_replaced_atom_Å": {"N": [1.63, 1.68, 1.71, 1.71]}, "by_charge": {"+2": {"nearest_atoms_Å": {"N": [1.81, 1.81, 1.82, 1.82]}, "guest_off_its_site_Å": 0.05, "largest_move_of_a_host_atom_Å": 0.14, "the_cell's_moment_μB": 0, "highest_filled_orbital": {"eV": -0.28, "percent_on_the_guest": 0}, "lowest_empty_orbital": {"eV": 5.64, "percent_on_the_guest": 16}}, "0": {"nearest_atoms_Å": {"N": [1.89, 1.91, 1.92, 2.91]}, "guest_off_its_site_Å": 0.05, "largest_move_of_a_host_atom_Å": 1.22, "the_cell's_moment_μB": 0, "highest_filled_orbital": {"eV": 1.27, "percent_on_the_guest": 22}, "lowest_empty_orbital": {"eV": 6.25, "percent_on_the_guest": 19}}, "-2": {"nearest_atoms_Å": {"N": [1.96, 1.99, 2.74], "Al": [2.7]}, "guest_off_its_site_Å": 0.4, "largest_move_of_a_host_atom_Å": 1.17, "the_cell's_moment_μB": 0, "highest_filled_orbital": {"eV": 2.55, "percent_on_the_guest": 45}, "lowest_empty_orbital": {"eV": 6.44, "percent_on_the_guest": 25}}, "-4": {"nearest_atoms_Å": {"N": [1.97], "Al": [2.85, 2.87, 2.89]}, "guest_off_its_site_Å": 0.24, "largest_move_of_a_host_atom_Å": 1.32, "the_cell's_moment_μB": 0, "highest_filled_orbital": {"eV": 2.72, "percent_on_the_guest": 46}, "lowest_empty_orbital": {"eV": 6.65, "percent_on_the_guest": 16}}}}}, "structure": {"host": {"relaxed_in": "r²SCAN", "relaxed_by": "our DFT code", "cell": {"a": 9.766, "b": 6.092, "c": 7.183, "beta": 132.7}, "sites": [["Al", "2a", 0, 0, 0], ["Al", "2a", 0.0951, 0, 0.6771], ["Al", "2a", 0.5158, 0, 0.004], ["Al", "4b", 0.2637, 0.2519, 0.5113], ["Al", "4b", 0.3422, 0.2447, 0.1726], ["B", "2a", 0.5887, 0, 0.6741], ["N", "2a", 0.3234, 0, 0.0039], ["N", "2a", 0.4203, 0, 0.671], ["N", "2a", 0.7938, 0, 0.9766], ["N", "2a", 0.9055, 0, 0.6749], ["N", "4b", 0.0727, 0.2707, 0.5221], ["N", "4b", 0.1504, 0.2458, 0.1743]], "starting_structure": "an ordered model of a disordered alloy, made by putting other elements into a structure from the Materials Project or the Crystallography Open Database and relaxing it with the learned potential PET-OMat"}, "defect_in_r²SCAN": {"supercell_vectors_Å": [[9.766, 0.0, 0.005], [4.883, -9.137, 0.003], [-0.018, 0.0, -10.558]], "the_16_nearest_atoms_from_the_guest_by_charge_Å": {"+2": [["N", 0.54, 0.01, 1.74], ["N", -1.82, 0.01, -0.01], ["N", 0.59, 1.51, -0.85], ["N", 0.59, -1.5, -0.86], ["N", 2.99, 0.01, 0.02], ["Al", -2.45, 0.01, 1.82], ["Al", 2.48, 0.01, 1.79], ["Al", -2.52, -1.58, -0.89], ["Al", -2.52, 1.6, -0.89], ["Al", 2.56, -1.55, -0.87], ["Al", 2.56, 1.56, -0.87], ["Al", -0.02, -1.52, -2.73], ["Al", -0.02, 1.53, -2.73], ["Al", -0.02, -3.13, 0.04], ["Al", -0.02, 3.14, 0.04], ["Al", -0.02, -1.61, 2.72]], "0": [["N", -1.91, 0.09, 0.07], ["N", 0.51, 0.08, 1.86], ["N", 0.57, 1.66, -0.81], ["N", 0.92, -2.36, -1.29], ["N", 2.93, -0.05, 0.02], ["Al", -2.47, -1.54, -0.82], ["Al", 2.42, 0.01, 1.81], ["Al", 2.5, 1.55, -0.83], ["Al", -0.01, 1.55, -2.64], ["Al", -2.47, 0.04, 1.86], ["Al", -2.54, 1.63, -0.82], ["Al", -0.01, -1.56, 2.71], ["Al", 0.03, -1.62, -2.7], ["Al", 2.54, -1.66, -0.91], ["Al", -0.03, 3.19, 0.09], ["Al", 0.03, -3.22, 0.01]], "-2": [["N", -1.94, 0.1, 0.34], ["N", 0.7, 1.78, -0.6], ["Al", 0.1, -1.48, -2.24], ["N", 1.04, -2.34, -0.89], ["Al", 0.07, 1.53, -2.34], ["Al", -2.42, -1.51, -0.51], ["Al", -2.48, 1.64, -0.51], ["N", 3.02, -0.01, 0.43], ["Al", 2.57, 1.56, -0.48], ["N", 0.83, 0.04, 2.99], ["Al", 2.66, -1.61, -0.52], ["Al", -2.32, 0.05, 2.16], ["Al", 0.06, 3.18, 0.41], ["Al", 0.12, -3.19, 0.38], ["N", -1.83, -1.48, -2.27], ["N", -1.82, 1.55, -2.27]], "-4": [["N", -1.98, -0.01, -0.01], ["Al", -2.22, -0.01, 1.8], ["Al", -2.27, 1.58, -0.86], ["Al", -2.27, -1.59, -0.86], ["N", 1.23, 2.41, -1.37], ["N", 1.22, -2.42, -1.36], ["Al", 0.28, 1.54, -2.67], ["N", 1.11, -0.01, 2.89], ["Al", 0.28, -1.55, -2.67], ["Al", 0.26, 3.1, -0.01], ["N", 3.12, -0.01, 0.06], ["Al", 0.25, -3.12, -0.01], ["Al", 0.25, 1.57, 2.7], ["Al", 0.25, -1.59, 2.7], ["Al", 2.66, -0.01, 1.92], ["Al", 2.77, 1.6, -0.91]]}}}, "notes": {"on all the methods": ["Charges from +2 to −4 were calculated, in a supercell of 96 atoms whose images lie 9.8 Å apart. There, at one mean-value k-point, away from Γ, VASP relaxed 116 defect structures with PBEsol, and then, with r²SCAN, the best at each charge that the defect held. A relaxation stops, often at its first step in the second functional, once it is predicted to gain under 4 meV more in the first or 8 meV in the second (16 after its first step), and that gain is counted. One that runs out of steps may have up to 50 meV left. The size correction (after Kumagai and Oba) uses a static permittivity of 8.9 to 9.6 by axis. Of the structures in PBEsol, 68 began from random distortions, at charges of +2, +1, 0, −1, −2, −3 and −4. Where PBEsol left other forms near the best there, the lowest few were relaxed in r²SCAN too. Last, 13 in PBEsol began from the best structure of a nearby charge. That stage found no clearly lower state that is counted. Since the first supercell's size can decide between close structures, one more of them, at a charge of −2, was relaxed in r²SCAN in a larger one too. No clearly lower state came of that.", "Only the nearest neighbours are listed, so longer bonds may be left out.", "Every value leaves out spin–orbit coupling, which in r²SCAN hardly changes the host's gap.", "The host was relaxed with its symmetry kept. On a coarser k-mesh that both codes took, VASP's gap with the supercell's PAW files differs from our DFT code's in HSE06 by −0.005 eV (−0.1%), and in DD-RSH-CAM by −0.019 eV (−0.3%).", "DD-RSH-CAM's share of exact exchange comes from the electronic permittivity in r²SCAN, and wasn't made self-consistent. Fitted to the screening in the random-phase approximation on r²SCAN's bands, its inverse range is 1.45 Å⁻¹.", "The search can still miss a lower structure. In 91 settled defects of a random sample, twelve further random starting structures at each charge that they held lowered the least energy at some Fermi level by over 0.1 eV in 11, in r²SCAN's first supercell. The median of those falls was 0.4 eV (17% of the gap), and the largest 1.9 eV. Counting unstable charges too, 27 of 424 states fell by over 0.1 eV. This record's values include no such further random structures.", "To scale any error here, 0.1 eV is 2% of this crystal's gap in HSE06. The tests and other runs of ours that the methods' notes cite mostly used earlier builds of the programs."], "on r²SCAN": ["Aligned by the mean electrostatic potential, HSE06's valence-band top lies 0.65 eV below r²SCAN's, and its conduction-band bottom 0.08 eV above r²SCAN's, whose gap is 4.35 eV with the supercell's settings. Unless it is said below, a deep level stays put while those edges move, so its depth changes by that edge's shift.", "With r²SCAN, VASP also relaxed the states that are stable or nearly so in a larger supercell, of 240 atoms whose images lie 14.4 Å apart, and corrected them likewise. That changed their energies by −0.07 eV at +2, −0.07 eV at +1, −0.03 eV at 0, −0.14 eV at −1, −0.18 eV at −2, −0.44 eV at −3 and −0.61 eV at −4. The results include those changes, while the structures and the relaxation that follows a capture are the first cell's. Any other charge takes the change of the nearest one that was repeated. Counting from the valence-band top, the first cell alone gave (+2/0) at 2.64 eV; (0/−2) at 4.05 eV; (−2/−4) at 4.81 eV. A still larger cell might move (−2/−4) by up to as much again, either way.", "The level (+2/0) takes more than one electron at once (negative U), and there the charge +1 lies 0.23 eV higher. The level (0/−2) takes more than one electron at once, but there the charge −1 lies 0.10 eV higher, so near that a negative U isn't shown. The level (−2/−4) takes more than one electron at once (negative U), and there the charge −3 lies 0.19 eV higher.", "At a charge of +2, it has 4 N at 1.82 Å, where B had 4 N at 1.63 to 1.71 Å. At a charge of 0, it has 3 N at 1.93 Å, where B had 4 N at 1.63 to 1.71 Å (of which 1 N is now 2.84 Å away), and one N atom has moved 1.2 Å away from the defect's site. At a charge of −2, it has 2 N at 1.97 to 2.00 Å, where B had 4 N at 1.63 to 1.71 Å (of which 2 N are now 2.71 to 3.10 Å away), and lies 0.4 Å off the site, and 2 N atoms have moved 1.0 to 1.2 Å away from the defect's site. At a charge of −4, it has 1 N at 1.98 Å, where B had 4 N at 1.63 to 1.71 Å (of which 3 N are now 3.03 to 3.09 Å away), and 3 N atoms have moved 1.2 to 1.3 Å away from the defect's site.", "These energies put the crystal 135 meV per atom above its competing phases of other formulas, so it is taken as level with them, which narrows the chemical potentials' range or fixes them.", "At a charge of +1 the defect can capture an electron from the conduction-band bottom, which frees 2.65 eV. The atoms then move, by 3.7 amu^½ Å in mass-weighted distance, and give 1.32 eV to phonons, so the emission peaks at 1.33 eV. Of that relaxation, 0.23 eV is the correction for the cell's size, mostly for the ions' polarisation beyond it. The motion and its forces are only those within the cell. Any error in HSE06's gap passes into these energies. So this capture's relaxation probably includes a step from one well to another, which one pair of parabolas doesn't describe, and no phonon energy, Huang–Rhys factor, barrier or width is given. This capture is at the level (+1/0), 2.43 eV above the valence-band top and 2.65 eV below the conduction-band bottom. That isn't among the levels above, since the state at a charge of +1 misses being stable by 0.23 eV where it comes nearest. In that state, with one unpaired electron and 81% of the atoms' spin on one As and three N, it has 4 N at 1.91 to 2.04 Å, where B had 4 N at 1.63 to 1.71 Å. The electron is taken from its band's edge, though by this method it first traps itself in this crystal, by perhaps 0.32 eV, which would lower the zero-phonon line by as much. In our tests of an earlier version of this method in GaN, emission peaks were 0.15 to 0.9 eV too low, or 4 to 26% of its gap.", "N₂ is taken as no richer than at 1000 K and 1 bar, and all else is at 0 K. With the Fermi level less than 1.94 eV above the valence-band top, or less than 0.44 eV below the conduction-band bottom, its energy is below zero, so it would form until it had pushed the Fermi level back. No growth is in equilibrium with so unstable a crystal. ", "The size correction reaches 2.0 eV in the first supercell, so the energy at a charge of −4 is less sure. HSE06 often makes so wide a gap too narrow, by a few tenths of an eV or, in the widest, by over 2 eV, so levels may lie further from one edge or both than is given, and one just inside the true gap may be missed. The edges' error also passes into the formation energies of charged states, and of those with a shallow or localised carrier.", "The chemical potentials rest on energies at 0 K in r²SCAN, by our DFT code, of the elements, the host and any competing phases, each relaxed within its symmetry and searched for lower magnetic states in small cells. Those phases were picked from lists of known and predicted crystals by earlier calculations and learned potentials' estimates, so one may have been missed. Unmeasured cells that seem to be only the host with a little of the guest weren't counted."], "on HSE06": ["Our DFT code then relaxed the perfect cell and seven of the defect's structures in HSE06, on the same lattice. The perfect cell's atoms moved by up to 0.01 Å, which gained 0.01 eV, and the defect's structures were given the same moves beforehand. The valence-band top and the gap of 5.04 eV are HSE06's by our DFT code for the crystal's own cell, whose atoms were relaxed likewise, but on a k-mesh and with its symmetry kept. That narrowed the gap by 0.04 eV.", "At each structure's end our DFT code searched for a lower electronic state, with the net spin free. The atoms were held in that search, so it can miss a state that is lower only once they have moved. For the states that count it found none more than 0.03 eV lower.", "With r²SCAN, VASP also relaxed the states that are stable or nearly so in a larger supercell, of 240 atoms whose images lie 14.4 Å apart, and corrected them likewise. That changed their energies by −0.07 eV at +2, −0.07 eV at +1, −0.03 eV at 0, −0.14 eV at −1, −0.18 eV at −2, −0.44 eV at −3 and −0.61 eV at −4. HSE06 wasn't run in that cell, and its energies at those charges are given the same changes. A still larger cell might move a level by up to as much again, either way. Any other charge takes the change of the nearest one that was repeated.", "As the Fermi level rises through the gap, the defect's charge goes from +2 to 0, then −2, then −4. (+2/0) lies 2.60 eV above the valence-band top and 2.44 eV below the conduction-band bottom. It takes more than one electron at once (negative U), and there the charge +1 lies 0.40 eV higher. (0/−2) lies 3.85 eV above the valence-band top and 1.20 eV below the conduction-band bottom. It takes more than one electron at once (negative U), and there the charge −1 lies 0.19 eV higher. (−2/−4) lies 4.40 eV above the valence-band top and 0.65 eV below the conduction-band bottom. It takes more than one electron at once (negative U), and there the charge −3 lies 0.27 eV higher.", "Counting from the valence-band top, the study from r²SCAN's energies, in HSE06's gap of 5.08 eV on r²SCAN's structure, has (+2/0) at 2.66 eV; (0/−2) at 3.97 eV; (−2/−4) at 4.60 eV.", "At a charge of +2, it has 4 N at 1.82 Å, where B had 4 N at 1.63 to 1.71 Å. At a charge of 0, it has 3 N at 1.92 Å, where B had 4 N at 1.63 to 1.71 Å (of which 1 N is now 2.89 Å away), and one N atom has moved 1.2 Å away from the defect's site. At a charge of −2, it has 2 N at 1.97 to 2.00 Å, where B had 4 N at 1.63 to 1.71 Å (of which 2 N are now 2.73 to 3.11 Å away), and lies 0.4 Å off the site, and 2 N atoms have moved 1.0 to 1.2 Å away from the defect's site. At a charge of −4, it has 1 N at 1.97 Å, where B had 4 N at 1.63 to 1.71 Å (of which 3 N are now 3.03 to 3.11 Å away), and 3 N atoms have moved 1.3 Å away from the defect's site.", "The defect's own relaxation in HSE06 gained 0.01 eV at +2, 0.01 eV at +1, 0.01 eV at 0, 0.02 eV at −1, 0.01 eV at −2, 0.01 eV at −3 and 0.01 eV at −4.", "The following capture's numbers are only for information, and aren't settled, since one of its two states isn't counted as stable. At a charge of +1 the defect can capture an electron from the conduction-band bottom, which frees 2.84 eV. The atoms then move, by 3.8 amu^½ Å in mass-weighted distance, and give 1.54 eV to phonons, so the emission peaks at 1.30 eV. Of that relaxation, 0.23 eV is the correction for the cell's size, mostly for the ions' polarisation beyond it. The motion and its forces are only those within the cell. Any error in HSE06's gap passes into these energies. So this capture's relaxation probably includes a step from one well to another, which one pair of parabolas doesn't describe, and no phonon energy, Huang–Rhys factor, barrier or width is given. This capture is at the level (+1/0), 2.20 eV above the valence-band top and 2.84 eV below the conduction-band bottom. That isn't among the levels above, since the state at a charge of +1 misses being stable by 0.40 eV where it comes nearest. In that state, with one unpaired electron and 69% of the atoms' spin on one As and three N, it has 4 N at 1.89 to 2.04 Å, where B had 4 N at 1.63 to 1.71 Å.", "HSE06 often makes so wide a gap too narrow, by a few tenths of an eV or, in the widest, by over 2 eV, so levels may lie further from one edge or both than is given, and one just inside the true gap may be missed."], "on DD-RSH-CAM": ["Our DFT code then relaxed the perfect cell and seven of the defect's structures in DD-RSH-CAM, on the same lattice. The perfect cell's atoms hardly moved. The valence-band top and the gap of 5.89 eV are DD-RSH-CAM's by our DFT code for the crystal's own cell, whose atoms were relaxed likewise, but on a k-mesh and with its symmetry kept. That hardly changed the gap. DD-RSH-CAM's share of exact exchange falls from 100% at short range to 23% at long range, which is the inverse of the crystal's electronic permittivity, and is half way between at 0.3 Å.", "At each structure's end our DFT code searched for a lower electronic state, with the net spin free. The atoms were held in that search, so it can miss a state that is lower only once they have moved. For the states that count it found none more than 0.03 eV lower.", "With r²SCAN, VASP also relaxed the states that are stable or nearly so in a larger supercell, of 240 atoms whose images lie 14.4 Å apart, and corrected them likewise. That changed their energies by −0.07 eV at +2, −0.07 eV at +1, −0.03 eV at 0, −0.14 eV at −1, −0.18 eV at −2, −0.44 eV at −3 and −0.61 eV at −4. DD-RSH-CAM wasn't run in that cell, and its energies at those charges are given the same changes. A still larger cell might move a level by up to as much again, either way. Any other charge takes the change of the nearest one that was repeated.", "As the Fermi level rises through the gap, the defect's charge goes from +2 to 0, then −2, then −4. (+2/0) lies 3.25 eV above the valence-band top and 2.64 eV below the conduction-band bottom. It takes more than one electron at once (negative U), and there the charge +1 lies 0.46 eV higher. (0/−2) lies 4.43 eV above the valence-band top and 1.46 eV below the conduction-band bottom. It takes more than one electron at once (negative U), and there the charge −1 lies 0.21 eV higher. (−2/−4) lies 4.99 eV above the valence-band top and 0.90 eV below the conduction-band bottom. It takes more than one electron at once (negative U), and there the charge −3 lies 0.25 eV higher.", "Counting from the valence-band top, the study from r²SCAN's energies, in HSE06's gap of 5.1 eV, has (+2/0) at 2.66 eV; (0/−2) at 3.97 eV; (−2/−4) at 4.60 eV. That puts (+2/0) 2.42 eV, (0/−2) 1.11 eV and (−2/−4) 0.49 eV below HSE06's conduction-band bottom.", "At a charge of +2, it has 4 N at 1.82 Å, where B had 4 N at 1.63 to 1.71 Å. At a charge of 0, it has 3 N at 1.91 Å, where B had 4 N at 1.63 to 1.71 Å (of which 1 N is now 2.91 Å away), and one N atom has moved 1.2 Å away from the defect's site. At a charge of −2, it has 2 N at 1.96 to 1.99 Å, where B had 4 N at 1.63 to 1.71 Å (of which 2 N are now 2.74 to 3.12 Å away), and lies 0.4 Å off the site, and 2 N atoms have moved 1.0 to 1.2 Å away from the defect's site. At a charge of −4, it has 1 N at 1.97 Å, where B had 4 N at 1.63 to 1.71 Å (of which 3 N are now 3.04 to 3.12 Å away), and 3 N atoms have moved 1.2 to 1.3 Å away from the defect's site.", "The defect's own relaxation in DD-RSH-CAM gained 0.01 eV at +2, 0.02 eV at +1, 0.03 eV at 0, 0.03 eV at −1, 0.02 eV at −2, 0.02 eV at −3 and 0.02 eV at −4.", "The following capture's numbers are only for information, and aren't settled, since one of its two states isn't counted as stable. At a charge of +1 the defect can capture an electron from the conduction-band bottom, which frees 3.11 eV. The atoms then move, by 3.8 amu^½ Å in mass-weighted distance, and give 1.68 eV to phonons, so the emission peaks at 1.43 eV. Of that relaxation, 0.23 eV is the correction for the cell's size, mostly for the ions' polarisation beyond it. The motion and its forces are only those within the cell. Any error in DD-RSH-CAM's gap passes into these energies. So this capture's relaxation probably includes a step from one well to another, which one pair of parabolas doesn't describe, and no phonon energy, Huang–Rhys factor, barrier or width is given. This capture is at the level (+1/0), 2.79 eV above the valence-band top and 3.11 eV below the conduction-band bottom. That isn't among the levels above, since the state at a charge of +1 misses being stable by 0.46 eV where it comes nearest. In that state, with one unpaired electron and 70% of the atoms' spin on three N and one As, it has 4 N at 1.88 to 2.04 Å, where B had 4 N at 1.63 to 1.71 Å."]}, "run_times": ["HSE06 single point, with a search for lower states, in our DFT code, 2 runs (96 atoms): 114 to 156 s each on 8 vCPUs (AMD EPYC).", "HSE06 relaxation, with a search for lower states, in our DFT code, 8 runs (96 atoms): 151 to 2,823 s each on 8 vCPUs (AMD EPYC, Intel Xeon).", "HSE06 band edges of the host in our DFT code (16 atoms): 18 s on 16 vCPUs (AMD EPYC).", "HSE06 relaxation of the host's own cell in our DFT code (16 atoms): 50 s on 8 vCPUs (AMD EPYC).", "HSE06 band edges of the host in our DFT code (16 atoms): 128 s on 8 vCPUs (Intel Xeon).", "DD-RSH-CAM single point, with a search for lower states, in our DFT code, 2 runs (96 atoms): 243 to 362 s each on 8 vCPUs (AMD EPYC, Intel Xeon).", "DD-RSH-CAM relaxation, with a search for lower states, in our DFT code, 8 runs (96 atoms): 151 to 4,176 s each on 8 vCPUs (AMD EPYC, Intel Xeon).", "DD-RSH-CAM band edges of the host in our DFT code (16 atoms): 27 s on 16 vCPUs (AMD EPYC).", "DD-RSH-CAM relaxation of the host's own cell in our DFT code (16 atoms): 93 s on 8 vCPUs (AMD EPYC).", "DD-RSH-CAM band edges of the host in our DFT code (16 atoms): 83 s on 8 vCPUs (AMD EPYC).", "HSE06 single point of a reference in our DFT code, 2 runs (2 to 12 atoms): 19 to 65 s each on 8 vCPUs (AMD EPYC).", "r²SCAN single point, with a search for lower states, in our DFT code, 5 runs (96 atoms): 30 to 111 s each on 8 vCPUs (AMD EPYC, Intel Xeon).", "r²SCAN single point of a reference in our DFT code, 2 runs (2 to 12 atoms): 3 to 7 s each on 8 vCPUs (AMD EPYC).", "G₀W₀ of the host in our DFT code (16 atoms): 20 s on 16 vCPUs (AMD EPYC).", "G₀W₀ of a doped supercell in our DFT code, 4 runs (96 atoms): 48 to 327 s each on 16 vCPUs (AMD EPYC, Intel Xeon)."]}